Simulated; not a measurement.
{"fragment": "H", "formula": "H", "covered_by": "iPr-amd*, 2 in the cell, or 1.3 a nm²", "abbreviations": {"iPr-amd": "N,N'-diisopropylacetamidinate, C8H17N2"}, "face": "NiSi(111)", "about": "Part of a network of reactions for the thermal atomic layer deposition of NiSi on itself. The slab was cut from the crystal at rev-vdW-DF2's lattice (a = 5.156, b = 3.364, c = 5.600 Å), and is 8.2 Å thick, with its lowest 57% of atoms held and Ni and Si outermost. In rev-vdW-DF2 it had the lowest surface energy, by only 1 to 3%, of 39 endings of 9 low-index faces that aren't polar, each in its smallest cell, at chemical potentials midway between those of the film's equilibria with its two neighbouring solids. In rev-vdW-DF2's tests of this slab with Cl, CO and an adatom, a finer k-mesh than the energies' moved an energy of adsorption by up to 0.01 eV (0.8%), a wider cell (where the site was the same) by 0.009 eV (0.7%), and more held layers by 0.03 eV (2.3%), where the percentages are of those energies' mean size.", "method": "Plane-wave PAW DFT in our DFT code. rev-vdW-DF2 made the structures and vibrations, from starts that learned potentials proposed, and r²SCAN+rVV10, optB88-vdW and RPBE are single points on those structures. optB88-vdW is close kin to rev-vdW-DF2, so their agreement shows little. RPBE has no dispersion, so it binds large fragments too weakly, to the slab and to each other. A star marks what is adsorbed. Energies are electronic, with no zero-point energy unless they say so. PET-MAD ran with D3 dispersion. The slab is Ni56Si64, with its lowest 68 atoms held, in a cell of 1.54 nm² by 25 Å, with a dipole correction. Its k-mesh is 2×2 shifted for structures and 3×3 shifted for energies, which are extrapolated from a Gaussian smearing of 0.2 eV. Each energy had a search for lower electronic states. rev-vdW-DF2's also tested for a magnet, and the other methods have spin only where it found one. In a bond or a structure the slab's atoms are marked (s) and the layer's (l), and z is from the slab's highest atom under the layer alone. Atoms count as bonded within 1.22 times the sum of their covalent radii plus 0.1 Å, and hollows of different stacking aren't told apart. Wavenumbers are with the slab held still, so by the reduced mass the stretch of a bond to one of its atoms is too low, by up to about half where that atom is much the lighter. The layer is held still too, so the stretch of a heavy atom's bond to one of its light atoms can be several times too low. The layer's copies are spectators, and whatever the equation names is added to them. Every structure has that same count, which stay whole on the slab but are arranged anew, and its energy is taken against the layer alone, as its own search arranged it, which needn't be the lowest way. What is added can squeeze the spectators into the rest of a small cell, which can cost more than on a wide face at this coverage. Only a metal atom that is added, bare or in a complex, may bond to spectators, and not if one of its ligands is their like. Any other bond to one counts as another species, and so as another step. Whether such a layer would form, or last at a process's temperature, isn't tested here.", "the_layer_alone_in_rev-vdW-DF2": {"copies_by_their_bonds": {"N to 1 Ni; N to 1 Si": 2}}, "known_errors": ["Against 9 binding energies of H, O and small molecules on Ru, Rh and Ir, derived from measurements, the mean absolute error was 0.33 eV (29% of the mean size) in rev-vdW-DF2, 0.49 (43%) in r²SCAN+rVV10, 0.33 (29%) in optB88-vdW and 0.29 (25%) in RPBE. In rev-vdW-DF2, all of them were too strong. RPBE's error is mostly that of NH₃ and two alkanes, which it binds too weakly or not at all. In rev-vdW-DF2, 7 differences between them of over 0.2 eV (0.61 on average) were 25% off, and 100% had the right sign. So rev-vdW-DF2 missed our pass mark (0.2 eV and 25%, with differences under 50% off and 85% right in sign). Trends between faces are barely tested. No measured case had a halogen, a precursor or a large ligand, or was on Mo or a compound.", "That check is of clean faces. Among spectators only two values were checked, water's binding among O on Ru and CO's barrier to burning among O on Rh (with 0.44 of a layer, against the measured 0.5), and the mean absolute error was 0.18 eV (20% of the mean size) in rev-vdW-DF2, 0.33 (37%) in r²SCAN+rVV10, 0.18 (21%) in optB88-vdW and 0.27 (30%) in RPBE. These are too few for a pass.", "A lower arrangement may exist. A fragment that is no step's reactant has seldom had such a start.", "Of 161 random states and tops on covered faces, a search twice as long from another seed found one lower by over 0.1 eV for 29 (18%), by 1.12 eV at most, and only a higher one for 25. It found one for 1 of the 2 that had none.", "In 14 random cases with no spin in the narrower cells, VASP's r²SCAN+rVV10 gave the saddles' heights over their two ends within 0.008 eV of this program's on average (1.0% of their mean size), and 0.04 eV at worst."], "search": "The learned potential PET-MAD relaxed 64 starts, and then 32 changes to the lowest. Some were set aside, as a spectator broke up (6 starts). Another learned potential relaxed the lowest again. DFT relaxed 4 of the proposed structures.", "reaction": "0.5 H2(g) → H*", "its_energy_eV": {"covered": {"rev-vdW-DF2": -0.57, "r²SCAN+rVV10": -0.72, "optB88-vdW": -0.58, "RPBE": -0.48, "range": "0.24 eV, 41% of their mean size (0.15 eV without RPBE)", "signs": "agree"}, "clean": {"rev-vdW-DF2": -0.61, "r²SCAN+rVV10": -0.74, "optB88-vdW": -0.61, "RPBE": -0.53}}, "rise_from_the_clean_face_eV": {"rev-vdW-DF2": 0.04, "r²SCAN+rVV10": 0.03, "optB88-vdW": 0.03, "RPBE": 0.05, "range": "0.02 eV, of values near zero (0.01 eV without RPBE)", "signs": "too near zero to tell"}, "in_rev-vdW-DF2": {"bonded": "H to 1 Si", "bonded_on_the_clean_face": "H to 1 Si", "bonds_to_the_slab_Å": {"H1–Si(s)": [1.51]}, "bader_charge_e": -0.64, "work_function_eV": {"the_layer_alone": 3.34, "with_it": 3.34}, "wavenumbers_cm-1": "538 559 2018", "to_the_nearest_spectators_Å": ["H1–H(l) 2.29", "H1–H(l) 4.17"], "structure_Å": "H1 0.00 0.00 1.44; Si(s) 0.25 -0.29 -0.02; H(l) -0.78 1.85 2.55; H(l) -3.50 -1.92 2.64"}, "notes": ["Some of the clean face's values are from a cell of another width."], "run_times": ["a search for a fragment's layers with the learned potential PET-MAD (228 atoms): 4,192 s on 16 vCPUs (AMD EPYC).", "anneals by molecular dynamics, and relaxations with a learned potential, and not DFT (174 atoms): 88 s on one shared H100.", "relaxations with a learned potential, and not DFT, 2 runs (174 to 175 atoms): 2 s each on one shared H100.", "rev-vdW-DF2 relaxation of a slab in our DFT code, 9 runs (174 to 175 atoms): 269 to 653 s each on 16 vCPUs (AMD EPYC).", "rev-vdW-DF2 single point on a slab in our DFT code, with a search for lower electronic states, 4 runs (174 to 175 atoms): 63 to 1,971 s each on 16 vCPUs (AMD EPYC, Intel Xeon).", "a search for a fragment's poses with the learned potential PET-MAD (121 atoms): 70 s on 16 vCPUs (AMD EPYC).", "a search for a fragment's poses among spectators with the learned potential PET-MAD (175 atoms): 1,072 s on 16 vCPUs (Intel Xeon).", "r²SCAN+rVV10 single point on a slab in our DFT code, with a search for lower electronic states, 2 runs (174 to 175 atoms): 284 to 299 s each on 16 vCPUs (AMD EPYC).", "optB88-vdW single point on a slab in our DFT code, with a search for lower electronic states, 2 runs (174 to 175 atoms): 177 to 195 s each on 16 vCPUs (AMD EPYC, Intel Xeon).", "RPBE single point on a slab in our DFT code, with a search for lower electronic states, 2 runs (174 to 175 atoms): 72 to 218 s each on 16 vCPUs (AMD EPYC, Intel Xeon).", "rev-vdW-DF2 force constants of an adsorbate by finite differences in our DFT code (175 atoms): 431 s on 16 vCPUs (Intel Xeon)."]}